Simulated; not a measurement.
{"pair": "Br–Hf", "atomic_numbers": [35, 72], "series": ["Short-range repulsion between Br and another atom", "Short-range repulsion between Hf and another atom"], "about": "The energy of two neutral atoms as they're pushed together, over that of the separate atoms in the same method. It sets how an ion scatters and slows in plasma etching, sputtering and implantation. Each value is that of the lowest electronic state found with the nuclei at rest. A real collision can be too fast to stay in that state, and can eject electrons, and in a solid the neighbours change the last few eV.", "method": "All-electron calculations in PySCF, spin-unrestricted, with scalar relativity (spin-free X2C), Gaussian nuclei, density fitting and no spin–orbit coupling. The basis is Dyall's uncontracted all-electron triple-zeta one, to which we added even-tempered diffuse functions, and d and f functions in its gaps. It has no counterpoise correction. Of the functionals, r²SCAN is the main one, and only ωB97M-V has a term for dispersion.", "search": "At each distance r²SCAN searched the spins and the numbers of filled σ, π, δ and φ orbitals, in the like double-zeta basis, with real orbitals and the symmetry C2v. It moved one electron at a time, tried the neighbouring distances' configurations and orbitals, and tried opposite spins on the two atoms. The other methods ranked up to twelve of its configurations within 2 eV of its lowest, in that basis. Its own lowest few and each of theirs were then run in the triple-zeta basis, where each method gives its lowest. They all start from r²SCAN's orbitals, so they can miss a state that it puts higher or lacks, as where Hartree–Fock would part the two spins further, or slide into another of the same symmetry. No solution's stability was tested, so one may be a saddle point, and too high. For each free atom, up to eight within 2 eV were run in every method. A d-block atom was also run from every high-spin filling of its s and d orbitals, and of their hybrids. Under about 100 eV, Hartree–Fock then made a like search of its own for the pair, and gives the lower of its two results. MP2 and CCSD(T) weren't run on that search's states.", "correlated_methods": "CCSD(T) is unrestricted MP2 in the triple-zeta basis, plus the difference between CCSD(T) and MP2 in the double-zeta one, without its highest empty orbitals. For the pair it's the lowest over the configurations that are lowest in r²SCAN, ωB97M-V or MP2. A run with an amplitude over 0.6 has broken down, and isn't counted, for the pair or for an atom. CCSD(T) also needs the same Hartree–Fock determinant in both bases. So under 100 eV it isn't given where a jump in the difference between their MP2 correlation energies suggests otherwise, as at about 0.2% of points. MP2 and CCSD(T) correlate the outer 31 of the 107 electrons, and are given only at distances where a gap still lies between those and the rest. In MP2 tests of four heavy pairs that freeze shallow shells, that raised the repulsion by up to 4% at 20 to 110 eV, and by up to 16% at a few eV.", "formulas": "ZBL, Kr–C and Molière aren't calculations of this pair. They're the general screened Coulomb formulas that simulators of sputtering and implantation use, with the last two on Firsov's screening length, as in SDTrimSP's manual (Mutzke et al., report IPP 2019-02).", "numerical_checks": "A sample of 89 pairs was searched again, about twice as widely. Atoms with open d shells are the hardest to search, and there is one such atom in 39 of those pairs, and two in 14. Of the sample's 1845 distances, the second search was over 0.05 eV lower at 5 (at worst by 0.08 eV, for Mg–La at 2.2 Å, or 4% of its energy of 2.11 eV), and the first at 4 (at worst by 0.12 eV, for Br–Zr at 2 Å, or 7.1% of its energy of -1.67 eV). At 24 test geometries of 12 pairs, a much finer grid, exact integrals on the same density, and dropping fewer nearly dependent functions each moved r²SCAN's repulsion by at most 0.004 eV, and at most 0.7%.", "lab_check": "This sort of pair hasn't been checked against measurements, which we have only for pairs of noble gases. Pairs of noble gases missed our check against 26 curves of 14 pairs, which were fitted to the scattering of fast beams between 1954 and 1974, and mostly come from one review (Leonas, Sov. Phys. Usp. 15, 266 (1973)). At the middles of those curves, from 0.4 to 78 eV, r²SCAN's closest approach is off by a mean 5.4% (the mark was 5%, the signed mean is +3.7% and the worst 13%), CCSD(T)'s by 5.4% and the ZBL formula's by 9.7%. In its changes between pairs, of a mean 0.61 Å, r²SCAN is off by 21% (the mark was a third), with the right sign in 219 of the 222 over 0.1 Å.", "doubts": ["All the methods lack spin–orbit coupling, which is strong in Hf. In rough tests of six pairs with W, Pt, Pb or Bi (smeared r²SCAN without spin, in the double-zeta basis), it raised the repulsion by 8 to 48% at 2 to 5 eV, and moved it by up to 5% near 35 eV, and by at most 0.6% over 200 eV. So the last few eV are probably too low, and the free atom's spin needn't be the real one's.", "Some of these results are doubtful; see the notes after them."], "free_atoms_in_r²SCAN": {"Br": {"spin": 1, "highest_filled_level_eV": -7.75}, "Hf": {"spin": 2, "highest_filled_level_eV": -3.78}}, "energies_eV": [{"distance_Å": 0.35, "r²SCAN": 8637.9, "LDA": 8620.2, "PBE0": 8632.6, "ωB97M-V": 8637.6, "Hartree–Fock": 8635.9, "MP2": 8642.6, "ZBL": 9590.2, "Kr–C": 8737.6, "Molière": 9912.4}, {"distance_Å": 0.4, "r²SCAN": 5873.8, "LDA": 5859.8, "PBE0": 5870.4, "ωB97M-V": 5874.7, "Hartree–Fock": 5873.8, "ZBL": 6609.5, "Kr–C": 5972.9, "Molière": 7087.2}, {"distance_Å": 0.45, "r²SCAN": 4134.3, "LDA": 4122.5, "PBE0": 4132.0, "ωB97M-V": 4135.8, "Hartree–Fock": 4136.3, "ZBL": 4684.1, "Kr–C": 4193.1, "Molière": 5175.2}, {"distance_Å": 0.5, "r²SCAN": 2974.9, "LDA": 2964.9, "PBE0": 2973.6, "ωB97M-V": 2977.0, "Hartree–Fock": 2979.6, "ZBL": 3395.4, "Kr–C": 3009.1, "Molière": 3837.9}, {"distance_Å": 0.6, "r²SCAN": 1563.2, "LDA": 1556.1, "PBE0": 1562.6, "ωB97M-V": 1565.0, "Hartree–Fock": 1566.4, "MP2": 1565.6, "CCSD(T)": 1567.1, "ZBL": 1880.3, "Kr–C": 1633.3, "Molière": 2181.4}, {"distance_Å": 0.7, "r²SCAN": 866.4, "LDA": 861.1, "PBE0": 866.3, "ωB97M-V": 868.1, "Hartree–Fock": 869.2, "MP2": 866.9, "CCSD(T)": 868.5, "ZBL": 1097.6, "Kr–C": 934.9, "Molière": 1278.4}, {"distance_Å": 0.8, "r²SCAN": 513.3, "LDA": 508.7, "PBE0": 513.4, "ωB97M-V": 514.9, "Hartree–Fock": 517.0, "MP2": 513.5, "CCSD(T)": 515.1, "ZBL": 666.4, "Kr–C": 556.0, "Molière": 765.4}, {"distance_Å": 0.9, "r²SCAN": 317.9, "LDA": 313.8, "PBE0": 318.1, "ωB97M-V": 319.4, "Hartree–Fock": 322.5, "MP2": 318.1, "CCSD(T)": 319.8, "ZBL": 417.3, "Kr–C": 340.0, "Molière": 465.7}, {"distance_Å": 1.0, "r²SCAN": 201.6, "LDA": 197.9, "PBE0": 201.9, "ωB97M-V": 203.0, "Hartree–Fock": 206.9, "MP2": 201.6, "CCSD(T)": 203.4, "ZBL": 268.3, "Kr–C": 212.2, "Molière": 286.9}, {"distance_Å": 1.1, "r²SCAN": 129.9, "LDA": 126.7, "PBE0": 130.3, "ωB97M-V": 131.3, "Hartree–Fock": 135.3, "MP2": 129.7, "CCSD(T)": 131.3, "ZBL": 176.4, "Kr–C": 134.5, "Molière": 178.5}, {"distance_Å": 1.2, "r²SCAN": 84.87, "LDA": 82.19, "PBE0": 85.32, "ωB97M-V": 86.2, "Hartree–Fock": 89.8, "MP2": 84.55, "CCSD(T)": 86.23, "ZBL": 118.4, "Kr–C": 86.25, "Molière": 112.0}, {"distance_Å": 1.3, "r²SCAN": 55.52, "LDA": 53.3, "PBE0": 56.04, "ωB97M-V": 56.93, "Hartree–Fock": 60.35, "MP2": 55.4, "CCSD(T)": 56.99, "ZBL": 80.9, "Kr–C": 55.82, "Molière": 70.78}, {"distance_Å": 1.4, "r²SCAN": 35.69, "LDA": 33.42, "PBE0": 36.01, "ωB97M-V": 36.62, "Hartree–Fock": 40.28, "MP2": 35.33, "CCSD(T)": 36.69, "ZBL": 56.23, "Kr–C": 36.39, "Molière": 44.99}, {"distance_Å": 1.5, "r²SCAN": 22.19, "LDA": 20.19, "PBE0": 22.47, "ωB97M-V": 22.98, "Hartree–Fock": 26.28, "MP2": 21.9, "CCSD(T)": 23.08, "ZBL": 39.69, "Kr–C": 23.87, "Molière": 28.74}, {"distance_Å": 1.6, "r²SCAN": 13.05, "LDA": 11.27, "PBE0": 13.28, "ωB97M-V": 13.72, "Hartree–Fock": 16.66, "MP2": 12.84, "CCSD(T)": 13.82, "ZBL": 28.4, "Kr–C": 15.73, "Molière": 18.45}, {"distance_Å": 1.8, "r²SCAN": 2.593, "LDA": 1.21, "PBE0": 2.762, "ωB97M-V": 3.053, "Hartree–Fock": 5.309, "MP2": 2.61, "CCSD(T)": 3.132, "ZBL": 15.07, "Kr–C": 6.92, "Molière": 7.683}, {"distance_Å": 2.0, "r²SCAN": -2.096, "LDA": -3.172, "PBE0": -1.962, "ωB97M-V": -1.792, "Hartree–Fock": -0.114, "MP2": -1.939, "CCSD(T)": -1.774, "ZBL": 8.319, "Kr–C": 3.084, "Molière": 3.24}, {"distance_Å": 2.2, "r²SCAN": -3.969, "LDA": -4.811, "PBE0": -3.853, "ωB97M-V": -3.762, "Hartree–Fock": -2.507, "MP2": -3.782, "CCSD(T)": -3.803, "ZBL": 4.73, "Kr–C": 1.388, "Molière": 1.38}], "closest_approach": {"about": "The turning point of a head-on collision with that energy in the centre-of-mass frame, by interpolating each method's energies.", "values": [{"energy_eV": 1, "distance_Å": {"r²SCAN": 1.851, "LDA": 1.807, "PBE0": 1.857, "ωB97M-V": 1.866, "Hartree–Fock": 1.943, "MP2": 1.854, "CCSD(T)": 1.868, "ZBL": 2.79, "Kr–C": 2.283, "Molière": 2.276}, "formulas'_errors_in_%_of_r²SCAN's_distance": {"ZBL": 50.7, "Kr–C": 23.3, "Molière": 22.9}, "of_the_methods_but_Hartree–Fock": {"spread_in_%_of_r²SCAN's_distance": 3.3, "against_ZBL": "all stop the atoms closer together"}}, {"energy_eV": 3, "distance_Å": {"r²SCAN": 1.788, "LDA": 1.75, "PBE0": 1.793, "ωB97M-V": 1.802, "Hartree–Fock": 1.867, "MP2": 1.788, "CCSD(T)": 1.804, "ZBL": 2.368, "Kr–C": 2.007, "Molière": 2.018}, "formulas'_errors_in_%_of_r²SCAN's_distance": {"ZBL": 32.4, "Kr–C": 12.2, "Molière": 12.9}, "of_the_methods_but_Hartree–Fock": {"spread_in_%_of_r²SCAN's_distance": 3.0, "against_ZBL": "all stop the atoms closer together"}}, {"energy_eV": 10, "distance_Å": {"r²SCAN": 1.644, "LDA": 1.618, "PBE0": 1.647, "ωB97M-V": 1.654, "Hartree–Fock": 1.699, "MP2": 1.641, "CCSD(T)": 1.655, "ZBL": 1.937, "Kr–C": 1.71, "Molière": 1.739}, "formulas'_errors_in_%_of_r²SCAN's_distance": {"ZBL": 17.8, "Kr–C": 4.0, "Molière": 5.8}, "of_the_methods_but_Hartree–Fock": {"spread_in_%_of_r²SCAN's_distance": 2.3, "against_ZBL": "all stop the atoms closer together"}}, {"energy_eV": 30, "distance_Å": {"r²SCAN": 1.438, "LDA": 1.422, "PBE0": 1.44, "ωB97M-V": 1.444, "Hartree–Fock": 1.47, "MP2": 1.435, "CCSD(T)": 1.444, "ZBL": 1.583, "Kr–C": 1.446, "Molière": 1.49}, "formulas'_errors_in_%_of_r²SCAN's_distance": {"ZBL": 10.1, "Kr–C": 0.6, "Molière": 3.7}, "of_the_methods_but_Hartree–Fock": {"spread_in_%_of_r²SCAN's_distance": 1.5, "against_ZBL": "all stop the atoms closer together"}}, {"energy_eV": 100, "distance_Å": {"r²SCAN": 1.161, "LDA": 1.155, "PBE0": 1.162, "ωB97M-V": 1.164, "Hartree–Fock": 1.173, "MP2": 1.161, "CCSD(T)": 1.164, "ZBL": 1.244, "Kr–C": 1.166, "Molière": 1.225}, "formulas'_errors_in_%_of_r²SCAN's_distance": {"ZBL": 7.1, "Kr–C": 0.4, "Molière": 5.5}, "of_the_methods_but_Hartree–Fock": {"spread_in_%_of_r²SCAN's_distance": 0.9, "against_ZBL": "all stop the atoms closer together"}}, {"energy_eV": 300, "distance_Å": {"r²SCAN": 0.912, "LDA": 0.91, "PBE0": 0.913, "ωB97M-V": 0.914, "Hartree–Fock": 0.916, "MP2": 0.913, "CCSD(T)": 0.914, "ZBL": 0.974, "Kr–C": 0.926, "Molière": 0.991}, "formulas'_errors_in_%_of_r²SCAN's_distance": {"ZBL": 6.8, "Kr–C": 1.5, "Molière": 8.6}, "of_the_methods_but_Hartree–Fock": {"spread_in_%_of_r²SCAN's_distance": 0.5, "against_ZBL": "all stop the atoms closer together"}}, {"energy_eV": 1000, "distance_Å": {"r²SCAN": 0.675, "LDA": 0.674, "PBE0": 0.675, "ωB97M-V": 0.675, "Hartree–Fock": 0.675, "MP2": 0.675, "CCSD(T)": 0.675, "ZBL": 0.718, "Kr–C": 0.688, "Molière": 0.747}, "formulas'_errors_in_%_of_r²SCAN's_distance": {"ZBL": 6.5, "Kr–C": 1.9, "Molière": 10.8}, "of_the_methods_but_Hartree–Fock": {"spread_in_%_of_r²SCAN's_distance": 0.2, "against_ZBL": "all stop the atoms closer together"}}, {"energy_eV": 3000, "distance_Å": {"r²SCAN": 0.4987, "LDA": 0.4982, "PBE0": 0.4987, "ωB97M-V": 0.4988, "Hartree–Fock": 0.499, "ZBL": 0.52, "Kr–C": 0.5, "Molière": 0.543}, "formulas'_errors_in_%_of_r²SCAN's_distance": {"ZBL": 4.3, "Kr–C": 0.4, "Molière": 8.8}, "of_the_methods_but_Hartree–Fock": {"spread_in_%_of_r²SCAN's_distance": 0.1, "against_ZBL": "all stop the atoms closer together"}}]}, "momentum_transfer_cross_section": {"about": "The classical scattering integral of 1 − cos θ over the impact area, at that energy in the centre-of-mass frame, by our own quadrature. A calculated curve counts only where it's positive, so the pair's attraction is left out. The nuclear stopping is the energy that the moving atom loses to one at rest, integrated over the impact area, and so is that area times half its loss in a head-on collision. It's for the elements' mean masses, and leaves out electronic stopping.", "values": [{"energy_eV": 100, "area_Å²": {"r²SCAN": 4.92, "LDA": 4.86, "PBE0": 4.93, "ωB97M-V": 4.96, "Hartree–Fock": 5.06, "MP2": 4.91, "CCSD(T)": 4.96, "ZBL": 5.61, "Kr–C": 4.87, "Molière": 5.29}, "formulas'_errors_in_%_of_r²SCAN's_area": {"ZBL": 14.0, "Kr–C": -1.1, "Molière": 7.6}, "nuclear_stopping": {"Br on Hf": {"energy_in_the_laboratory_eV": 145, "eV_Å²": {"r²SCAN": 304.0, "ZBL": 347.0}}, "Hf on Br": {"energy_in_the_laboratory_eV": 323, "eV_Å²": {"r²SCAN": 680.0, "ZBL": 774.0}}}}, {"energy_eV": 300, "area_Å²": {"r²SCAN": 3.11, "LDA": 3.09, "PBE0": 3.11, "ωB97M-V": 3.12, "Hartree–Fock": 3.14, "MP2": 3.11, "CCSD(T)": 3.12, "ZBL": 3.51, "Kr–C": 3.15, "Molière": 3.55}, "formulas'_errors_in_%_of_r²SCAN's_area": {"ZBL": 12.8, "Kr–C": 1.4, "Molière": 14.3}, "nuclear_stopping": {"Br on Hf": {"energy_in_the_laboratory_eV": 434, "eV_Å²": {"r²SCAN": 577.0, "ZBL": 651.0}}, "Hf on Br": {"energy_in_the_laboratory_eV": 970, "eV_Å²": {"r²SCAN": 1290.0, "ZBL": 1450.0}}}}, {"energy_eV": 1000, "area_Å²": {"r²SCAN": 1.73, "LDA": 1.73, "PBE0": 1.73, "ωB97M-V": 1.74, "Hartree–Fock": 1.74, "MP2": 1.73, "CCSD(T)": 1.74, "ZBL": 1.97, "Kr–C": 1.8, "Molière": 2.11}, "formulas'_errors_in_%_of_r²SCAN's_area": {"ZBL": 13.5, "Kr–C": 3.8, "Molière": 21.6}, "nuclear_stopping": {"Br on Hf": {"energy_in_the_laboratory_eV": 1448, "eV_Å²": {"r²SCAN": 1070.0, "ZBL": 1220.0}}, "Hf on Br": {"energy_in_the_laboratory_eV": 3234, "eV_Å²": {"r²SCAN": 2390.0, "ZBL": 2720.0}}}}, {"energy_eV": 3000, "area_Å²": {"r²SCAN": 0.969, "LDA": 0.967, "PBE0": 0.968, "ωB97M-V": 0.969, "Hartree–Fock": 0.969, "ZBL": 1.07, "Kr–C": 0.99, "Molière": 1.17}, "formulas'_errors_in_%_of_r²SCAN's_area": {"ZBL": 10.7, "Kr–C": 2.2, "Molière": 21.2}, "nuclear_stopping": {"Br on Hf": {"energy_in_the_laboratory_eV": 4343, "eV_Å²": {"r²SCAN": 1800.0, "ZBL": 1990.0}}, "Hf on Br": {"energy_in_the_laboratory_eV": 9701, "eV_Å²": {"r²SCAN": 4020.0, "ZBL": 4440.0}}}}]}, "electronic_states": {"about": "In r²SCAN. The screening is the energy as a share of the bare nuclei's repulsion. The spin is the excess of electrons with one spin over those with the other, or 2S. Where S² is well over S(S + 1), the determinant mixes several spin states, and its spin needn't be the true ground state's. Other methods' spins are given where their lowest configuration's differs. A dipole is positive if the second atom's end is. The next configuration's energy is over the lowest's, and is given only where one that was run lies within 1 eV. It has to differ in its numbers of σ, π, δ or φ electrons, or of doubly filled orbitals.", "values": [{"distance_Å": 0.35, "screening": 0.0833, "electrons": "39 σ, 44 π, 20 δ, 4 φ", "spin": 1, "S²": 0.75, "highest_filled_level_eV": -2.64, "dipole_D": -0.43, "starts_tried": 5}, {"distance_Å": 0.4, "screening": 0.0647, "electrons": "39 σ, 44 π, 20 δ, 4 φ", "spin": 1, "S²": 0.75, "highest_filled_level_eV": -2.35, "dipole_D": 1.71, "next_configuration_eV": 0.65, "starts_tried": 6}, {"distance_Å": 0.45, "screening": 0.0513, "electrons": "39 σ, 44 π, 20 δ, 4 φ", "spin": 1, "S²": 0.75, "highest_filled_level_eV": -2.16, "dipole_D": 3.9, "next_configuration_eV": 0.1, "starts_tried": 6}, {"distance_Å": 0.5, "screening": 0.041, "electrons": "39 σ, 44 π, 20 δ, 4 φ", "spin": 1, "S²": 0.75, "highest_filled_level_eV": -2.27, "dipole_D": -1.63, "next_configuration_eV": 0.27, "starts_tried": 6}, {"distance_Å": 0.6, "screening": 0.0258, "electrons": "39 σ, 44 π, 20 δ, 4 φ", "spin": 1, "S²": 0.75, "highest_filled_level_eV": -3.4, "dipole_D": -1.75, "starts_tried": 6}, {"distance_Å": 0.7, "screening": 0.0167, "electrons": "39 σ, 44 π, 20 δ, 4 φ", "spin": 1, "S²": 0.75, "highest_filled_level_eV": -3.43, "dipole_D": -2.06, "starts_tried": 6}, {"distance_Å": 0.8, "screening": 0.0113, "electrons": "39 σ, 44 π, 20 δ, 4 φ", "spin": 1, "S²": 0.75, "highest_filled_level_eV": -3.6, "dipole_D": -1.83, "starts_tried": 9}, {"distance_Å": 0.9, "screening": 0.00788, "electrons": "39 σ, 44 π, 20 δ, 4 φ", "spin": 1, "S²": 0.75, "highest_filled_level_eV": -3.87, "dipole_D": -1.34, "starts_tried": 15}, {"distance_Å": 1.0, "screening": 0.00556, "electrons": "40 σ, 44 π, 19 δ, 4 φ", "spin": 1, "S²": 0.78, "highest_filled_level_eV": -3.96, "dipole_D": -2.0, "next_configuration_eV": 0.04, "starts_tried": 21}, {"distance_Å": 1.1, "screening": 0.00394, "electrons": "40 σ, 44 π, 19 δ, 4 φ", "spin": 1, "S²": 0.84, "highest_filled_level_eV": -3.89, "dipole_D": -1.7, "starts_tried": 17}, {"distance_Å": 1.2, "screening": 0.00281, "electrons": "41 σ, 44 π, 18 δ, 4 φ", "spin": 3, "S²": 3.77, "highest_filled_level_eV": -3.97, "dipole_D": -1.74, "spin_in_other_methods": {"Hartree–Fock": 5}, "next_configuration_eV": 0.85, "starts_tried": 20}, {"distance_Å": 1.3, "screening": 0.00199, "electrons": "41 σ, 44 π, 18 δ, 4 φ", "spin": 3, "S²": 3.76, "highest_filled_level_eV": -3.99, "dipole_D": -0.67, "spin_in_other_methods": {"LDA": 1}, "next_configuration_eV": 0.37, "starts_tried": 18}, {"distance_Å": 1.4, "screening": 0.00138, "electrons": "42 σ, 44 π, 17 δ, 4 φ", "spin": 1, "S²": 0.76, "highest_filled_level_eV": -3.77, "dipole_D": 0.19, "next_configuration_eV": 0.22, "starts_tried": 19}, {"distance_Å": 1.5, "screening": 0.000917, "electrons": "42 σ, 44 π, 17 δ, 4 φ", "spin": 1, "S²": 0.76, "highest_filled_level_eV": -3.42, "dipole_D": 0.45, "next_configuration_eV": 0.51, "starts_tried": 16}, {"distance_Å": 1.6, "screening": 0.000575, "electrons": "42 σ, 44 π, 17 δ, 4 φ", "spin": 1, "S²": 0.76, "highest_filled_level_eV": -3.28, "dipole_D": 0.5, "next_configuration_eV": 0.66, "starts_tried": 17}, {"distance_Å": 1.8, "screening": 0.000129, "electrons": "42 σ, 44 π, 17 δ, 4 φ", "spin": 1, "S²": 0.78, "highest_filled_level_eV": -3.33, "dipole_D": 0.3, "next_configuration_eV": 0.59, "starts_tried": 19}, {"distance_Å": 2.0, "screening": -0.000116, "electrons": "42 σ, 44 π, 17 δ, 4 φ", "spin": 1, "S²": 0.82, "highest_filled_level_eV": -3.62, "dipole_D": 0.17, "next_configuration_eV": 0.42, "starts_tried": 18}, {"distance_Å": 2.2, "screening": -0.000241, "electrons": "42 σ, 44 π, 17 δ, 4 φ", "spin": 1, "S²": 0.88, "highest_filled_level_eV": -4.0, "dipole_D": 0.37, "next_configuration_eV": 0.3, "starts_tried": 19}]}, "convergence_with_the_basis": [{"distance_Å": 0.5, "r²SCAN_eV": {"double_zeta": 3004.6, "triple_zeta": 2974.9, "quadruple_zeta": 2970.8}, "triple_over_quadruple_in_%": 0.1}, {"distance_Å": 0.9, "r²SCAN_eV": {"double_zeta": 321.8, "triple_zeta": 317.9, "quadruple_zeta": 316.1}, "triple_over_quadruple_in_%": 0.6}, {"distance_Å": 1.4, "r²SCAN_eV": {"double_zeta": 35.97, "triple_zeta": 35.69, "quadruple_zeta": 35.41}, "triple_over_quadruple_in_%": 0.8}, {"distance_Å": 1.8, "r²SCAN_eV": {"double_zeta": 2.603, "triple_zeta": 2.593, "quadruple_zeta": 2.538}, "triple_over_quadruple_in_%": 2.2}], "against_VASP": {"about": "How close VASP's PAW files can come. These are other runs than those above: r²SCAN without spin and with Fermi smearing of 0.3 eV, for the pair and its atoms, so that both codes treat spin and occupations alike. The values are free energies. VASP had its PBE-made files, a cubic box of 11 Å and the stated cutoff. Its error is against PySCF with all electrons, and includes those of its frozen cores, its overlapping spheres, its cutoff and its box, and that of PySCF's basis. The box's reached 3.5% in tests with Cs, at 3 eV. VASP's error is given as a percentage only where the all-electron repulsion is over 3 eV. A null is a run that didn't converge or finish, as VASP's may not where its spheres overlap far.", "values": [{"distance_Å": 1.1, "all_electrons_eV": 129.8, "VASP_eV": {"Br and Hf at 400 eV": 72.55, "Br and Hf_pv at 400 eV": 89.79, "Br_GW and Hf_sv_GW at 900 eV": 124.1}, "error_in_%": {"Br and Hf at 400 eV": -44.1, "Br and Hf_pv at 400 eV": -30.8, "Br_GW and Hf_sv_GW at 900 eV": -4.4}}, {"distance_Å": 1.2, "all_electrons_eV": 85.34, "VASP_eV": {"Br and Hf at 400 eV": 56.2, "Br and Hf_pv at 400 eV": 64.95, "Br_GW and Hf_sv_GW at 900 eV": 84.55}, "error_in_%": {"Br and Hf at 400 eV": -34.1, "Br and Hf_pv at 400 eV": -23.9, "Br_GW and Hf_sv_GW at 900 eV": -0.9}}, {"distance_Å": 1.3, "all_electrons_eV": 55.75, "VASP_eV": {"Br and Hf at 400 eV": 42.72, "Br and Hf_pv at 400 eV": 46.21, "Br_GW and Hf_sv_GW at 900 eV": 56.57}, "error_in_%": {"Br and Hf at 400 eV": -23.4, "Br and Hf_pv at 400 eV": -17.1, "Br_GW and Hf_sv_GW at 900 eV": 1.5}}, {"distance_Å": 1.4, "all_electrons_eV": 35.64, "VASP_eV": {"Br and Hf at 400 eV": 30.81, "Br and Hf_pv at 400 eV": 31.55, "Br_GW and Hf_sv_GW at 900 eV": 36.55}, "error_in_%": {"Br and Hf at 400 eV": -13.5, "Br and Hf_pv at 400 eV": -11.5, "Br_GW and Hf_sv_GW at 900 eV": 2.6}}, {"distance_Å": 1.5, "all_electrons_eV": 22.14, "VASP_eV": {"Br and Hf at 400 eV": 20.7, "Br and Hf_pv at 400 eV": 20.54, "Br_GW and Hf_sv_GW at 900 eV": 22.74}, "error_in_%": {"Br and Hf at 400 eV": -6.5, "Br and Hf_pv at 400 eV": -7.2, "Br_GW and Hf_sv_GW at 900 eV": 2.7}}, {"distance_Å": 1.6, "all_electrons_eV": 12.99, "VASP_eV": {"Br and Hf at 400 eV": 12.61, "Br and Hf_pv at 400 eV": 12.41, "Br_GW and Hf_sv_GW at 900 eV": 13.32}, "error_in_%": {"Br and Hf at 400 eV": -2.9, "Br and Hf_pv at 400 eV": -4.5, "Br_GW and Hf_sv_GW at 900 eV": 2.5}}, {"distance_Å": 1.8, "all_electrons_eV": 2.544, "VASP_eV": {"Br and Hf at 400 eV": 2.427, "Br and Hf_pv at 400 eV": 2.421, "Br_GW and Hf_sv_GW at 900 eV": 2.593}}, {"distance_Å": 2.0, "all_electrons_eV": -2.123, "VASP_eV": {"Br and Hf at 400 eV": -2.231, "Br and Hf_pv at 400 eV": -2.209, "Br_GW and Hf_sv_GW at 900 eV": -2.154}}, {"distance_Å": 2.2, "all_electrons_eV": -3.968, "VASP_eV": {"Br and Hf at 400 eV": -4.025, "Br and Hf_pv at 400 eV": -4.024, "Br_GW and Hf_sv_GW at 900 eV": -4.001}}, {"distance_Å": 2.4, "all_electrons_eV": -4.452, "VASP_eV": {"Br and Hf at 400 eV": -4.451, "Br and Hf_pv at 400 eV": -4.479, "Br_GW and Hf_sv_GW at 900 eV": -4.465}}]}, "notes_on_the_results": {"doubts": ["CCSD(T) gave no result at 0.35 Å, as it or its Hartree–Fock run didn't converge, or its frozen orbitals had no gap above them in the smaller basis.", "At 2, 2.2 Å a coupled-cluster amplitude is over 0.25, so one determinant describes the pair poorly, and MP2 and CCSD(T) are less sure there."]}, "run_times": ["a free atom's levels in PySCF, in r²SCAN and then Hartree–Fock, to choose its frozen core, 2 runs (1 atoms): 5 to 20 s each on 16 vCPUs (AMD EPYC).", "all-electron runs of a free atom in PySCF: a search of its configurations in r²SCAN, and then LDA, PBE0, ωB97M-V, Hartree–Fock, MP2 and CCSD(T), 2 runs (1 atoms): 47 to 657 s each on 16 vCPUs (AMD EPYC).", "all-electron runs of the pair at each distance in PySCF: a search of its configurations in r²SCAN, and then LDA, PBE0, ωB97M-V, Hartree–Fock, MP2 and CCSD(T) (2 atoms): 5,331 s on 32 vCPUs (AMD EPYC).", "a search of the pair's configurations, in all-electron Hartree–Fock in PySCF (2 atoms): 3,859 s on 32 vCPUs (Intel Xeon).", "all-electron runs of a free atom in PySCF, from each high-spin filling of its s and d orbitals: r²SCAN, LDA, PBE0, ωB97M-V, Hartree–Fock, MP2 and CCSD(T) (1 atoms): 282 s on 16 vCPUs (AMD EPYC).", "all-electron r²SCAN single points without spin in PySCF, of the pair and its atoms (2 atoms): 175 s on 16 vCPUs (AMD EPYC)."]}